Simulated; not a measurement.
{"formula": "Ag2CdSiTe3S", "space_group": "Cm", "property": "Bader charges", "method": {"name": "r²SCAN+rVV10, with Bader's analysis of the density", "program": "our DFT code", "known_error": "In our tests on over 100 crystals, our DFT code's and VASP's mean charges of an element differed by 0.01 e in the median, and by about 0.3 e at most, in perchlorates, where our DFT code's match a calculation with all the electrons."}, "notes": ["A Bader charge is not an oxidation state: in a salt it's usually smaller, and in an alloy it also counts how the atoms share the space.", "Our own script averages the atoms' charges, and gives any maximum of the density on a bond between two like atoms of a non-metal or metalloid to those atoms.", "The values leave out spin–orbit coupling.", "The remaining notes are on the crystal's structure and ground state.", "r²SCAN+rVV10 puts Cu's and Ag's filled d levels too high, so such a compound's gap is typically 0.6 to 1.1 eV too narrow, and can close."], "structure": {"cell": {"a": 8.512, "b": 8.705, "c": 7.389, "beta": 124}, "sites": [["Ag", "4b", 0, 0.221, 0], ["Cd", "2a", 0.5042, 0, 0.465], ["Si", "2a", 0.0198, 0, 0.4628], ["Te", "2a", 0.6597, 0, 0.2077], ["Te", "4b", 0.1175, 0.2275, 0.7153], ["S", "2a", 0.1288, 0, 0.2621]], "relaxed_in": "r²SCAN+rVV10", "starting_structure": "a calculated one from the Open Quantum Materials Database"}, "values": {"mean_charges_e": {"Ag": 0.22, "Cd": 0.69, "Si": 1.37, "Te": -0.46, "S": -1.11}, "mean_basin_volumes_Å3": {"Ag": 23.8, "Cd": 23.8, "Si": 13.6, "Te": 38.1, "S": 27.7}}, "ground_state": {"method": "r²SCAN+rVV10", "program": "our DFT code", "energy_above_hull_meV_per_atom": 63, "magnetic_order": "none"}, "run_times": {"this_property": ["Our DFT code, r²SCAN+rVV10 single point with Bader charges (8 atoms, 180 k-points): 39 s on 4 vCPUs (AMD EPYC)."]}}